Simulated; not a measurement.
{"formula": "HfCrCo", "space_group": "Amm2", "property": "relaxed structure and formation energy", "method": {"name": "r²SCAN", "program": "dft", "known_error": "On magnetic metals in our tests, it missed measured formation enthalpies by 0.08 eV per atom and volumes by 2% on average. Its competing phases and elements may have used any of our builds. Put on one zero, their energies agreed within 0.13 meV per atom in nine of ten, but about one magnetic run in fifty ended in another state."}, "notes": ["A learned potential took the relaxation's first steps, and DFT finished it. No distortion of lower symmetry was looked for, except any that an order of spins or orbitals brings, so the crystal may be unstable against one.", "The values with spin–orbit coupling rest on a further run, with no atom moved and the spins started along c. All the others leave it out.", "The hull is built from a list of measured and predicted phases of these elements, in the same method. Most of those were relaxed by a learned potential and then loosely by DFT, which in a few left the potential's cell as it was.", "In our tests the cohesive energies of 22 transition metals missed by 0.4 eV per atom on average, and a compound carries its elements' errors in proportion.", "The states at the Fermi level are averaged over about 0.1 eV.", "A label such as Hf1 counts that element's sites, in the structure's order.", "Our list of phases has no other structure of this formula, so none was compared.", "r²SCAN puts the magnetic metals Cr, Fe and Co too low in energy beside many of their compounds, so one that has been made can seem unstable, most of all where that element is among its competing phases. In our tests, the formation energies of CoSb, Co₂P, Zr₂Co, HfCo₂, FeGe, FeSi and Cr₃Si lay about 0.1 to 0.2 eV per atom above measured ones, but those of Pt's alloys with Cr or Fe (CrPt₃, FePt, FePt₃ and Fe₃Pt) lay about as far below.", "r²SCAN can give a metal moments that are too large, or that the real one lacks, and can choose the wrong order."], "caution": "Some of these results are doubtful; see the notes after them.", "structure": {"cell": {"a": 8.187, "b": 4.885, "c": 8.748}, "sites": [["Hf", "4c", 0.1912, 0, 0], ["Hf", "4c", 0.3165, 0, 0.3309], ["Cr", "2a", 0, 0, 0.4956], ["Cr", "2b", 0.5, 0, 0.829], ["Cr", "4d", 0, 0.244, 0.2482], ["Co", "4c", 0.2511, 0, 0.6633], ["Co", "4e", 0.5, 0.2464, 0.0806]], "relaxed_in": "r²SCAN", "before_relaxation": {"source": "a calculated one, made by putting other elements into a structure from the Materials Project or the Crystallography Open Database and relaxing it with the learned potential PET-OMat", "space_group": "Amm2", "cell": {"a": 8.225, "b": 4.949, "c": 8.287}, "sites": [["Hf", "4c", 0.1891, 0, 0], ["Hf", "4c", 0.3184, 0, 0.3352], ["Cr", "2a", 0, 0, 0.4943], ["Cr", "2b", 0.5, 0, 0.8283], ["Cr", "4d", 0, 0.2445, 0.2522], ["Co", "4c", 0.2544, 0, 0.6703], ["Co", "4e", 0.5, 0.2467, 0.0743]]}}, "values": {"formation_energy_eV_per_atom": -0.078, "energy_above_hull_meV_per_atom": 197, "cohesive_energy_eV_per_atom": 4.94, "band_gap_eV": 0.0, "states_at_fermi_level_per_eV_per_atom": 0.88, "unenhanced_sommerfeld_coefficient_mJ_per_K2_per_mol_of_atoms": 2.08, "density_g_per_cm3": 10.99, "volume_Å3_per_atom": 14.58, "magnetic_order": "ferrimagnetic", "kind_of_order_is_decided_in_this_method": true, "net_moment_μB_per_formula_unit": 2.1, "formation_energy_with_spin_orbit_eV_per_atom": -0.083, "band_gap_with_spin_orbit_eV": 0.0, "states_at_fermi_level_with_spin_orbit_per_eV_per_atom": 0.89, "dimensions_of_bonding": 3, "is_polar": true, "nearest_neighbours_Å": {"Cr–Cr": 2.38, "Co–Co": 2.41, "Cr–Co": 2.5, "Hf–Co": 2.87, "Hf–Cr": 2.87}, "neighbours": {"Hf1": "5 Co (2 at 2.87, 2 at 2.89 and 1 at 2.99 Å), 7 Cr at 2.90 to 2.98 Å and 4 Hf (2 at 3.03, 1 at 3.07 and 1 at 3.13 Å)", "Hf2": "5 Cr (2 at 2.87, 2 at 2.94 and 1 at 2.97 Å), 7 Co at 2.90 to 2.96 Å and 4 Hf (1 at 3.00, 2 at 3.03 and 1 at 3.07 Å)", "Cr1": "4 Cr (2 at 2.47 and 2 at 2.54 Å), 2 Co at 2.53 Å and 6 Hf (4 at 2.90 and 2 at 2.97 Å) [icosahedron]", "Cr2": "6 Co (4 at 2.50 and 2 at 2.51 Å) and 6 Hf (4 at 2.87 and 2 at 2.94 Å) [icosahedron]", "Cr3": "4 Cr at 2.38 to 2.54 Å, 2 Co at 2.52 Å and 6 Hf (2 at 2.93, 2 at 2.94 and 2 at 2.98 Å) [icosahedron]", "Co1": "2 Co at 2.49 Å, 4 Cr (1 at 2.50, 2 at 2.52 and 1 at 2.53 Å) and 6 Hf at 2.87 to 2.99 Å [icosahedron]", "Co2": "4 Co (1 at 2.41, 1 at 2.48 and 2 at 2.49 Å), 2 Cr at 2.50 and 2.51 Å and 6 Hf (2 at 2.89, 2 at 2.92 and 2 at 2.93 Å) [icosahedron]"}, "lowest_mixture_of_other_formulas": [{"formula": "HfCo", "space_group": "Pm-3m", "share_of_atoms": 0.667, "formation_energy_eV_per_atom": -0.412, "structure_is_from": "the Materials Project"}, {"formula": "Cr", "share_of_atoms": 0.333}], "energy_above_that_mixture_meV_per_atom": 197}, "notes_on_the_results": {"notes": ["The formation energy is relative to hcp Hf, antiferromagnetic bcc Cr and ferromagnetic fcc Co (lower in r²SCAN than its usual form).", "In its magnetic order, a distortion strains the crystal by up to 1.2% and shifts atoms by up to 0.03 Å, which is averaged out in the structure that is given."]}, "run_times": {"relaxation_and_ground_state": ["The learned potential PET-OMat, first guess at the structure, which DFT may not use (12 atoms): 8 s on 4 vCPUs (AMD EPYC).", "r²SCAN single point (12 atoms, 48 k-points, spin-polarised): 10 min on 4 vCPUs (Intel Xeon Platinum 8488C).", "r²SCAN single point, 4 runs (12 atoms, 256 k-points, spin-polarised, light settings): 1.8 to 4.5 min each on 16 vCPUs (AMD EPYC), summing to 13 min.", "r²SCAN single point (12 atoms, 256 k-points, spin-polarised, light settings): 4.1 min on 32 vCPUs (AMD EPYC).", "r²SCAN relaxation, 8 runs (spin-polarised): from 47 s (12 atoms, 256 k-points, 6 steps) to 4.3 min (12 atoms, 256 k-points, 12 steps) on 16 vCPUs, summing to 14 min.", "r²SCAN relaxation (12 atoms, 256 k-points, 6 steps): 62 s on 4 vCPUs (Intel Xeon 6975P-C).", "r²SCAN single point, 2 runs (12 atoms): 28 s (256 k-points, light settings) and 3.2 min (480 k-points, spin-polarised) on 4 vCPUs.", "r²SCAN single point, 69 runs (spin-polarised): from 15 s (12 atoms, 256 k-points, light settings) to 4.7 min (24 atoms, 128 k-points, light settings) on 16 vCPUs, summing to 70 min.", "r²SCAN single point, with its SCF unconverged (12 atoms, 256 k-points, spin-polarised, light settings): 8.5 min on 16 vCPUs (AMD EPYC).", "r²SCAN single point with band energies (12 atoms, 480 k-points, bands at 378 k-points, spin-polarised): 2.1 min on 16 vCPUs (AMD EPYC).", "r²SCAN single point with density of states (12 atoms, 108 k-points, 864-point k-mesh for the density of states, spin-polarised): 47 s on 16 vCPUs (AMD EPYC).", "r²SCAN+SOC single point with density of states (12 atoms, 108 k-points, 864-point k-mesh for the density of states): 3.4 min on 16 vCPUs (AMD EPYC).", "Together these used 33 vCPU-hours."]}}